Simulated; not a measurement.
{"formula": "Na3Np2PuSe6", "space_group": "C2/m", "property": "magnetic ground state among collinear orders", "method": {"name": "r²SCAN+rVV10", "program": "dft", "known_error": "On compounds of Ce, Yb and the actinides in our tests, it told rightly whether a magnet has a net moment or is an antiferromagnet in 29 of 41, and gave moments to 30 of 43 that have no magnetic order."}, "notes": ["The moments are spins alone, and a site's is that within a sphere whose radius is about 0.4 of its atom's shortest bond.", "A label such as Se1 counts that element's sites, in the structure's order.", "The values with spin–orbit coupling rest on a further run, with no atom moved and the spins started along c. All the others leave it out. A small change in an actinide's spin doesn't show that the coupling matters little.", "A partly filled 5f shell has several states in r²SCAN, and a calculation can end in one that is up to 0.1 eV per atom above the lowest, with another gap and another ranking of the magnetic orders.", "The moments on neptunium and plutonium are the spins alone, without the orbital moment, which opposes the spin and is usually as large or larger. The real moments on neptunium and plutonium, and their order, may be quite different, or they may vanish. With five 5f electrons plutonium's real moment is about 1 μB at most, and with six it is zero, so a larger spin here doesn't mean a larger real moment.", "r²SCAN puts the filled 5f levels of neptunium and plutonium too high and the empty ones too low, so the real gap may be much wider than r²SCAN's."], "caution": "Some of these results are doubtful; see the notes after them.", "values": {"magnetic_order": "ferromagnetic", "kind_of_order_is_decided_in_this_method": false, "net_moment_μB_per_formula_unit": 13.0, "magnetisation_T": 0.48, "site_moments_μB": {"Np": 3.7, "Pu": 4.89, "Se1": -0.06, "Se2": -0.05}, "with_spin_orbit": {"sizes_of_spin_moments_μB": {"Np": 3.56, "Pu": 4.72}, "net_spin_moment_μB_per_formula_unit": 12.61}, "without_it_on_the_same_k_points": {"sizes_of_spin_moments_μB": {"Np": 3.72, "Pu": 4.88}, "net_spin_moment_μB_per_formula_unit": 13.0}}, "structure": {"cell": {"a": 7.334, "b": 12.683, "c": 7.259, "beta": 109.71}, "sites": [["Na", "2a", 0, 0, 0], ["Na", "4g", 0, 0.333, 0], ["Np", "4h", 0, 0.1665, 0.5], ["Pu", "2d", 0, 0.5, 0.5], ["Se", "4i", 0.2462, 0, 0.7381], ["Se", "8j", 0.2453, 0.3336, 0.7375]], "relaxed_in": "r²SCAN+rVV10", "starting_structure": "a calculated one from the Alexandria database"}, "ground_state": {"method": "r²SCAN+rVV10", "program": "dft", "energy_above_hull_meV_per_atom": 0}, "notes_on_the_results": {"notes": ["By their coarse meshes of k-points, the list's energies can be several meV off.", "The magnetic order is undecided, since the lowest states are too close to rank with confidence. One of them has opposed spins and no net moment, and the values are for another.", "This is the lowest state found from 14 collinear starts. The list's distances and energies, per Np or Pu atom, are from rougher runs with fewer k-points, on the structure relaxed from parallel spins. With the full k-points, and relaxed only where that promised a gain, the best other state lies 0.4 meV per Np or Pu atom higher. The list leaves out further states, from +12.1 up."]}}